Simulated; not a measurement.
{"formula": "SnS", "space_group": "Pnma", "property": "point defect", "of": {"defect": "O on S's site"}, "method": {"name": "HSE06 supercell at one k-point, with the atoms held where r²SCAN+rVV10 left them after a search in PBEsol, and corrected for its size", "program": "VASP 6.6.1, with our DFT code for the band gap and the permittivities, and pydefect 0.10.1 for the correction", "known_error": "This sort of defect wasn't checked systematically, but donors' levels deeper than 0.1 eV were 0.3 eV from measured ones on average, and anion vacancies' 0.5 eV."}, "notes": ["Charges from +2 to −2 were calculated, in a supercell of 48 atoms whose images lie 9.7 Å apart. There, at one mean-value k-point, away from Γ, VASP relaxed 17 defect structures with PBEsol, and then, with r²SCAN+rVV10, the best at each charge that the defect held. A relaxation stops, often at its first step in the second functional, once it is predicted to gain under 4 meV more in the first or 8 meV in the second, and that gain is counted. One that runs out of steps may have up to 50 meV left. The size correction (after Kumagai and Oba) uses a static permittivity of 23 to 33 by axis.", "An electron that might trap itself beside it wasn't sought. Only the nearest neighbours are listed, so longer bonds may be left out."], "caution": "The crystal's structure or ground state is in some doubt; see the notes after the results.", "structure": {"cell": {"a": 11.176, "b": 3.956, "c": 4.444}, "sites": [["Sn", "4c", 0.1186, 0.25, 0.1289], ["S", "4c", 0.3501, 0.25, 0.0154]], "relaxed_in": "r²SCAN+rVV10", "starting_structure": "a measured one from the Crystallography Open Database"}, "values": {"host_band_gap_eV": 1.18, "stable_charges": [0], "transition_levels": []}, "ground_state": {"method": "r²SCAN+rVV10", "program": "our DFT code", "energy_above_hull_meV_per_atom": 0, "magnetic_order": "none"}, "notes_on_the_results": {"notes": ["VASP then ran HSE06 on one of the defect's structures and on the perfect cell, with the atoms held. Those are the states that were stable in r²SCAN or might become so, and the hybrid hasn't tested any other charge. The valence-band top is the perfect cell's highest level, moved by r²SCAN's step from its k-point to the true top, and the gap of 1.2 eV is HSE06's by our DFT code. These values leave out spin–orbit coupling, which narrows the ground state's gap by 0.02 eV.", "The defect is neutral at every Fermi level, with no level found in the gap. No positive state was found to be stable in the gap. No negative state was found to be stable in the gap.", "Counting from the valence-band top, the study from r²SCAN+rVV10's energies, in the same gap, has no level in the gap.", "At a charge of 0, it has 3 Sn at 2.18 to 2.21 Å, where S had 3 Sn at 2.64 Å, and lies 0.6 Å off the site.", "The remaining notes are on the crystal's structure and ground state.", "At its size, the gap in r²SCAN+rVV10 is typically 20 to 40% too narrow, by our tests, and can be under half the real one."]}, "run_times": {"this_property": ["Our DFT code, r²SCAN single point, 2 runs (8 atoms): 4 s (50 k-points) and 9 s (210 k-points) on 4 vCPUs (Intel Xeon 6975P-C).", "Our DFT code, r²SCAN single point with band energies, 5 runs (8 atoms): from 5 s (50 k-points, bands at 6 k-points) to 11 s (50 k-points, bands at 35 k-points) on 4 vCPUs, summing to 38 s.", "Our DFT code, HSE06 single point with band energies (8 atoms, 72 k-points, bands at 8 k-points): 2.0 min on 16 vCPUs (AMD EPYC).", "Our DFT code, r²SCAN DFPT Γ-point phonons, permittivity and Born charges with their ground state (8 atoms, 120 k-points, 360-point k-mesh for the density and further k-points of its own for the field's response): 6.5 min on 4 vCPUs (Intel Xeon Platinum 8488C).", "pydefect, finite-size charge corrections, 19 runs: 2 to 3 s each on 4 vCPUs, summing to 41 s.", "Its runs, timed or not, include those on the perfect crystal, and the semilocal search for the defect's structures."]}}